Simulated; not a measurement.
{"formula": "MgMnGa4Se8", "space_group": "P-4", "property": "electric field gradients and quadrupole couplings", "method": {"name": "r²SCAN+rVV10", "program": "dft", "known_error": "In our tests on 74 crystals, none a known magnet or with a U, 83 quadrupole couplings lay typically 10% from the measured ones, but small ones can be far off, and in four salts with nearly degenerate d orbitals Fe's Mössbauer splittings were mostly 1.6 to 3 times too large."}, "notes": ["The gradients are for atoms at rest. Vzz is the tensor's principal value of largest size. A coupling is the size of eQVzz/h, for the isotope's tabulated quadrupole moment Q (Stone, IAEA, INDC(NDS)-0833, 2021). A site's number counts its element's sites in the structure's order.", "The gradients are those of the magnetic state, whose order, uneven filling of the orbitals or slight distortion can give a site a gradient or an asymmetry that the structure's symmetry forbids. Where it makes a site's atoms differ, the largest is given. An NQR line leaves out the hyperfine field of that order, which would split it.", "The remaining notes are on the crystal's structure and ground state.", "Without a U, the gap in r²SCAN+rVV10 of a compound with moments on an open d shell can be several times too narrow.", "r²SCAN+rVV10 can choose the wrong magnetic order, or give one to a crystal that really has none."], "structure": {"cell": {"a": 5.685, "c": 10.767}, "sites": [["Mg", "1a", 0, 0, 0], ["Mn", "1d", 0.5, 0.5, 0.5], ["Ga", "1b", 0, 0, 0.5], ["Ga", "1c", 0.5, 0.5, 0], ["Ga", "2g", 0, 0.5, 0.2508], ["Se", "4h", 0.2327, 0.2484, 0.634], ["Se", "4h", 0.2537, 0.73, 0.8636]], "relaxed_in": "r²SCAN+rVV10", "starting_structure": "a calculated one, made by putting other elements into a structure from the Materials Project or the Crystallography Open Database and relaxing it with the learned potential PET-OMat"}, "values": {"sites": {"Mg": {"Vzz_1e21_V_per_m2": 0.36, "asymmetry": 0.0, "isotope": "25Mg", "quadrupole_coupling_size_MHz": 1.72, "highest_NQR_line_MHz": 0.516}, "Mn": {"Vzz_1e21_V_per_m2": 1.37, "asymmetry": 0.01, "isotope": "55Mn", "quadrupole_coupling_size_MHz": 10.9, "highest_NQR_line_MHz": 3.28}, "Ga1": {"Vzz_1e21_V_per_m2": -0.27, "asymmetry": 0.1, "Vzz_axis": "along c", "isotope": "69Ga", "quadrupole_coupling_size_MHz": 1.1, "highest_NQR_line_MHz": 0.552}, "Ga2": {"Vzz_1e21_V_per_m2": -0.52, "asymmetry": 0.0, "Vzz_axis": "along c", "isotope": "69Ga", "quadrupole_coupling_size_MHz": 2.15, "highest_NQR_line_MHz": 1.07}, "Ga3": {"Vzz_1e21_V_per_m2": 0.91, "asymmetry": 0.17, "Vzz_axis": "along c", "isotope": "69Ga", "quadrupole_coupling_size_MHz": 3.76, "highest_NQR_line_MHz": 1.89}, "Se1": {"Vzz_1e21_V_per_m2": -20.3, "asymmetry": 0.69}, "Se2": {"Vzz_1e21_V_per_m2": -21.2, "asymmetry": 0.77}}}, "ground_state": {"method": "r²SCAN+rVV10", "program": "dft", "energy_above_hull_meV_per_atom": 0, "magnetic_order": "antiferromagnetic"}, "notes_on_the_results": {"notes": ["By Löwdin's projections, Ga1's p orbital along the axis of Vzz holds 0.57 electrons, and the two across it 0.59 each on average; Ga2's p orbital along the axis of Vzz holds 0.57 electrons, and the two across it 0.59 each on average; Ga3's p orbital along the axis of Vzz holds 0.60 electrons, and the two across it 0.58 each on average. These counts move charge from anions to cations, so they compare only between sites with like neighbours, and to about 0.03 electron. In our tests an imbalance of under 0.2 electron followed the gradient poorly."]}, "run_times": {"this_property": ["r²SCAN+rVV10 single point with electric field gradients (28 atoms, 64 k-points, spin-polarised): 95 s on 16 vCPUs (AMD EPYC).", "r²SCAN+rVV10 single point (28 atoms, 64 k-points, spin-polarised): 2.2 min on 16 vCPUs (AMD EPYC).", "Together these used 61 vCPU-minutes."]}}